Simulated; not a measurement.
{"formula": "LaY7O12", "space_group": "C2/c", "property": "point defect", "of": {"defect": "Cl on O's site", "site": ["O", "8f", 0.1278, 0.3584, 0.0296]}, "method": {"name": "r²SCAN supercell at one k-point, searched from several starting structures in PBEsol, corrected for its size, and set against HSE06's band edges", "program": "VASP 6.6.1, with our DFT code for the band edges and the permittivity, and pydefect 0.10.1 for the correction", "known_error": "Twenty donors' levels were 0.15 eV from measured ones on average, but the seven deeper than 0.1 eV were 0.4 off and the worst 1.4; formation energies were 0.5 eV off for Schottky and Frenkel pairs, nearly all in halides, and a like calculation of neutral oxygen vacancies was 0.8 eV off."}, "notes": ["Charges from +1 to −1 were calculated, in a supercell of 80 atoms whose images lie 10.7 Å apart. There, at one mean-value k-point, away from Γ, VASP relaxed ten defect structures with PBEsol, and then, with r²SCAN, the best at each charge that the defect held. A relaxation stops, often at its first step in the second functional, once it is predicted to gain under 4 meV more in the first or 8 meV in the second, and that gain is counted. One that runs out of steps may have up to 50 meV left. The size correction (after Kumagai and Oba) uses a static permittivity of 13.7 to 13.8 by axis. Of three sites it is on the one that is lowest at a charge of +1, by 0.06 and 0.27 eV in PBEsol. Its other charges were started only there, and on another site its levels may differ. Of the six sites that O has, only three were calculated.", "The remaining notes are on the crystal's structure and ground state.", "The gap in r²SCAN is typically 20 to 30% too narrow, by our tests."], "caution": "Some of these results are doubtful; see the notes after them.", "structure": {"cell": {"a": 15.083, "b": 10.706, "c": 10.697, "beta": 134.75}, "sites": [["La", "4a", 0, 0, 0], ["Y", "4b", 0, 0.5, 0], ["Y", "4e", 0, 0.2235, 0.25], ["Y", "4e", 0, 0.7151, 0.25], ["Y", "8f", 0.2194, 0.2513, 0.721], ["Y", "8f", 0.2463, 0.4982, 0.5269], ["O", "8f", 0.0967, 0.3718, 0.4577], ["O", "8f", 0.1067, 0.1333, 0.7555], ["O", "8f", 0.1278, 0.3584, 0.0296], ["O", "8f", 0.1333, 0.1453, 0.2381], ["O", "8f", 0.1407, 0.404, 0.7699], ["O", "8f", 0.1463, 0.107, 0.5146]], "relaxed_in": "r²SCAN", "starting_structure": "an ordered model of a disordered alloy, made by putting other elements into a structure from the Materials Project or the Crystallography Open Database and relaxing it with the learned potential PET-OMat"}, "values": {"host_band_gap_eV": 5.57, "stable_charges": null, "transition_levels": [{"charges": "+1/0", "above_valence_band_eV": null, "below_conduction_band_eV": null}, {"charges": "0/-1", "above_valence_band_eV": null, "below_conduction_band_eV": null}], "formation_energy_with_fermi_level_at_valence_band_top_eV": {"+1": -2.21, "0": null, "-1": 7.63}, "formation_energy_with_fermi_level_in_mid_gap_eV": 0.58, "growth_for_these_energies": {"favours_the_defect": "most", "chemical_potentials_from_elements_at_0_K_eV": {"Cl": -4.39, "O": -6.14}, "in_equilibrium_with": ["the phases into which the crystal would decompose, in its place", "elemental La", "solid Y₂O₃ from the Materials Project", "solid LaOCl from the Materials Project"]}, "unpaired_electrons": {"+1": 0, "0": 1, "-1": 0}}, "ground_state": {"method": "r²SCAN", "program": "our DFT code", "energy_above_hull_meV_per_atom": 13, "magnetic_order": "none"}, "notes_on_the_results": {"notes": ["Aligned by the mean electrostatic potential, HSE06's valence-band top lies 0.72 eV below r²SCAN's, and its conduction-band bottom 0.23 eV above r²SCAN's, whose gap is 4.61 eV with the supercell's settings. Unless it is said below, a deep level stays put while those edges move, so its depth changes by that edge's shift.", "The charges' crossing (+1/−1) lies 4.92 eV above the valence-band top.", "At a charge of +1, it has 4 Y at 2.53 to 2.82 Å and 3 O at 2.88 to 3.02 Å, where O had 4 Y at 2.27 to 2.37 Å and 2 O at 2.89 to 2.94 Å, and lies 0.4 Å off the site. At a charge of −1, it has 4 Y at 2.56 to 2.80 Å and 3 O at 2.92 to 3.01 Å, where O had 4 Y at 2.27 to 2.37 Å and 2 O at 2.89 to 2.94 Å, and lies 0.4 Å off the site. At a charge of 0 the defect has the localised electron. It is shared by two Y, which close from 3.77 to 3.57 Å and hold 31% and 16% of its orbital.", "These energies put the crystal 13 meV per atom above its competing phases of other formulas, which is within the functional's error, so it is taken as level with them, which narrows the chemical potentials' range or fixes them.", "The following capture's numbers are only for information, and aren't settled, since the energy of one of its two charges isn't. At a charge of 0 the defect can capture a hole from the valence-band top, which frees 4.34 eV. The atoms then move, by 2.9 amu^½ Å in mass-weighted distance, and give 1.11 eV to phonons, so the emission peaks at 3.23 eV. Of that relaxation, 0.31 eV is the correction for the cell's size, mostly for the ions' polarisation beyond it. The motion and its forces are only those within the cell. By the forces that set off that motion, the phonons' mean energy is 50 meV, and so the Huang–Rhys factor is 22. That makes the band 0.55 eV wide at half its height in the cold, and 0.64 eV at 300 K. The two states' parabolas cross 2.4 eV up, which is the classical barrier to capture without light. Any error in HSE06's gap passes into these energies.", "Much of the conduction-band bottom lies on La, whose 4f levels r²SCAN misplaces, so the defect's levels are less sure than usual.", "At a charge of 0 the electron is loosely trapped. In our tests such ones came out up to 1.1 eV deeper than in HSE06, so that charge's energy and levels aren't settled.", "These numbers aren't settled, and are only for information. The charges that came out stable are +1, 0 and −1. With the Fermi level at the valence-band top, the formation energy came out at 2.13 eV at a charge of 0. A localised carrier's energy is from an orbital of the distorted cell without it, and moves with its band edge from r²SCAN to HSE06. Counted from the valence-band top, the runs put the level (+1/0) at 4.34 eV and the level (0/−1) at 5.50 eV.", "Cl₂ and O₂ are taken as no richer than at 1000 K and 1 bar, and all else is at 0 K. With the Fermi level less than 2.21 eV above the valence-band top its energy is below zero, so it would form until it had pushed the Fermi level back.", "Only the nearest neighbours are listed, so longer bonds may be left out. HSE06 often makes so wide a gap too narrow, by a few tenths of an eV or, in the widest, by over 2 eV, so levels may lie further from one edge or both than is given, and one just inside the true gap may be missed. The edges' error also passes into the formation energies of charged states, and of those with a shallow or localised carrier."]}, "run_times": {"this_property": ["Our DFT code, r²SCAN single point (40 atoms, 24 k-points): 9 s on 16 vCPUs (AMD EPYC).", "Our DFT code, HSE06 single point with band energies (40 atoms, 2×2×2 k-mesh, bands at 3 k-points): 4.6 min on 16 vCPUs (AMD EPYC).", "Our DFT code, r²SCAN single point with band energies (40 atoms, 32 k-points, bands at 4 k-points): 17 s on 16 vCPUs (AMD EPYC).", "Our DFT code, r²SCAN DFPT Γ-point phonons, permittivity and Born charges with their ground state (40 atoms, 24 k-points, further k-points of its own for the field's response): 3.0 min on 16 vCPUs (AMD EPYC).", "pydefect, finite-size charge corrections, 16 runs: 2 to 3 s each on 4 vCPUs, summing to 42 s.", "Its runs, timed or not, include those on the perfect crystal, and any on an element, but not those behind its hull of competing phases."]}}